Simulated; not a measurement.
{"material": "La₀.₅Y₀.₅GaO₃/NaNbO₃ on NaNbO₃(001)", "family": "junctions of perovskite oxides", "design": {"substrate": "NaNbO3", "face": "001", "first": "La0.5Y0.5GaO3", "second": "NaNbO3"}, "junction": "La₀.₅Y₀.₅GaO₃/NaNbO₃ on NaNbO₃(001)", "structure": "perovskite", "substrate": "NaNbO₃", "face": "(001)", "method": {"program": "dft", "version": "0.2.0 for most permittivities and relaxations of superlattices", "settings": "PAW at 520 eV. Each layer is relaxed in r²SCAN as a strained bulk crystal. Its band edges are those of a dielectric-dependent hybrid, which is PBE0 with its share of exact exchange set once to the inverse of the layer's electronic permittivity in r²SCAN. r²SCAN adds the shifts from a finer k-mesh and from spin–orbit coupling. The potentials at the atoms of an r²SCAN superlattice line up the two layers, whose middles are held while the interfaces relax, and the barriers are the mean of its two interfaces'."}, "check_against_measurements": {"summary": "The barrier for holes was compared with five measured junctions (Schafranek et al., 2011; Treske et al., 2015; Baniecki et al., 2017; Kim et al., 2019; Hoffmann et al., 2026), which are too few for a verdict. Two of the five are photoemission values that their authors think 0.3 and 0.4 eV too small, and two more junctions were left out since laboratories disagree. Its mean error was 0.58 eV in a value, more than the measured values' mean size of 0.34 eV, and 0.43 eV in a change between two junctions, which beats predicting no change (0.73 eV) only through one of the five. Two barriers calculated as 1.1 eV were measured as 0.16 and 0.30 eV, and one calculated as −0.54 eV as 0.15 eV. HSE06, which hadn't been chosen beforehand, did better on the same five, with 0.37 eV in a value and 0.16 eV in a change. The barrier for electrons did worse than predicting no change, with a mean error of 1.2 eV on six junctions, whose values were derived from valence offsets and gaps, or from tunnelling fits that their authors call underestimates (Kim et al., 2017 and 2019; Cho et al., 2021). Alloys and the gaps are unchecked.", "properties": {"barrier for holes": {"bar": "missed, with too few cases, an error in a change of 0.43 eV, against a bar of 0.35 and 0.73 for predicting no change, and an error in a value of 0.58 eV, against a bar of 0.17", "least_change_taken_as_resolved": "0.75 eV"}}, "failed": {"barrier for electrons": "an error in a change of 0.83 eV, against a bar of 0.13 and 0.27 for predicting no change"}}, "warnings": "An alloy is one small ordered cell, the interfaces are undoped, and the atoms don't vibrate. Whether a layer could be grown, or would relax its strain, separate or take another structure, is untested. Each bulk layer keeps a centre of inversion, so a ferroelectric is calculated unpolarised. The superlattice's free planes can polarise. In five junctions with a titanate, barring their moves in the plane changed the r²SCAN line-up by up to 0.05 eV. Relaxed in the DFT code's r²SCAN, eleven alloys' lattice constants lay from 0.1% below to 0.8% above the interpolated ones, so an alloy's strains can be out by that much. Two B cations in equal amounts are in rock-salt order, whose gap may be far from a random alloy's. The layers share an AO plane at one interface and a BO₂ plane at the other, and the barriers are the mean of the two. Those planes leave no charge even where the cations' valences differ, so any electron gas is left out.", "definitions": "The barrier for electrons is the second layer's conduction edge less the first's, and that for holes is the first's valence edge less the second's. Of the four methods, the last is the result, and the only one that the check against measurements speaks of. The substrate only sets the lattice in the plane. Strain is positive under tension, against a lattice that in an alloy is interpolated linearly between calculated ones.", "barriers_from_the_first_layer_into_the_second_eV": {"r²SCAN": {"electrons": -2.364, "holes": 0.366}, "HSE06": {"electrons": -2.402, "holes": 0.292}, "dielectric-dependent hybrid": {"electrons": -2.477, "holes": 0.026}, "that hybrid with spin–orbit coupling": {"electrons": -2.499, "holes": 0.031}}, "calculated_alignment": "between straddling and staggered, as one barrier is under 0.1 eV", "layers": [{"material": "La₀.₅Y₀.₅GaO₃", "is_an_ordered_model_of_an_alloy": true, "strains_along_the_cell_vectors_in_the_plane_percent": [0.94, 0.94], "principal_strains_in_the_plane_percent": [0.94, 0.94], "strain_along_the_growth_percent": -0.64, "mean_bonds_A": {"Ga–O": 1.993}, "mean_B_O_B_angles_degrees": {"in the plane": 152.3, "across the plane": 150.2}, "electronic_permittivity_r2scan": 4.42, "share_of_exact_exchange": 0.226, "orbitals_of_the_edges_r2scan": {"valence": {"O 2p": 0.929, "Ga 3d": 0.005, "La 5p": 0.017, "La 5d": 0.035, "La 4f": 0.006}, "conduction": {"O 2s": 0.276, "O 2p": 0.124, "Ga 4s": 0.45, "La 5s": 0.009, "La 6s": 0.071, "La 4f": 0.006, "Y 5s": 0.051, "Y 4d": 0.006}}, "gap_eV": {"r²SCAN": 4.489, "HSE06": 5.511, "dielectric-dependent hybrid": 6.002, "that hybrid with spin–orbit coupling": 5.999}, "structure_before_relaxing_A": {"symbols": ["O", "O", "O", "O", "O", "O", "O", "O", "O", "O", "O", "O", "Ga", "Ga", "Ga", "Ga", "La", "Y", "La", "Y"], "cell": [[5.492, 0.0, 0.0], [0.0, 5.492, 0.0], [0.0, 0.0, 7.652045]], "positions": [[1.2357, 1.5103, -0.191295], [3.9817, 1.2357, 0.191295], [1.5103, 4.2563, -0.191295], [4.2563, 3.9817, 0.191295], [0.274609, 0.0, 1.913011], [2.471391, 2.746, 1.913011], [1.2357, 1.5103, 4.017317], [3.9817, 1.2357, 3.634728], [1.5103, 4.2563, 4.017317], [4.2563, 3.9817, 3.634728], [-0.274609, 0.0, 5.739034], [3.020609, 2.746, 5.739034], [0.0, 0.0, 0.0], [2.746, 2.746, 0.0], [0.0, 0.0, 3.826023], [2.746, 2.746, 3.826023], [2.746, 0.0, 1.913011], [0.0, 2.746, 1.913011], [2.746, 0.0, 5.739034], [0.0, 2.746, 5.739034]]}, "structure_after_relaxing_A": {"symbols": ["O", "O", "O", "O", "O", "O", "O", "O", "O", "O", "O", "O", "Ga", "Ga", "Ga", "Ga", "La", "Y", "La", "Y"], "cell": [[5.492, 0.0, 0.0], [0.0, 5.492, 0.0], [0.0, 0.0, 7.64592]], "positions": [[1.11957, 1.629501, 7.262148], [3.922388, 1.178228, 0.329002], [1.569612, 4.313772, 7.316918], [4.37243, 3.862499, 0.383772], [0.418331, 0.204474, 1.91148], [2.196065, 2.794547, 1.91148], [1.11957, 1.629501, 4.206732], [3.922388, 1.178228, 3.493958], [1.569612, 4.313772, 4.151962], [4.37243, 3.862499, 3.439188], [5.073669, -0.204474, 5.73444], [3.295935, 2.697453, 5.73444], [-0.0, -0.0, 0.0], [2.746, 2.746, 0.0], [-0.0, -0.0, 3.82296], [2.746, 2.746, 3.82296], [2.785232, -0.21624, 1.91148], [-0.065454, 2.471545, 1.91148], [2.706768, 0.21624, 5.73444], [0.065454, 3.020455, 5.73444]]}}, {"material": "NaNbO₃", "is_an_ordered_model_of_an_alloy": false, "strains_along_the_cell_vectors_in_the_plane_percent": [0.0, 0.0], "principal_strains_in_the_plane_percent": [0.0, 0.0], "strain_along_the_growth_percent": 0.15, "mean_bonds_A": {"Nb–O": 1.984}, "mean_B_O_B_angles_degrees": {"in the plane": 156.2, "across the plane": 157.5}, "electronic_permittivity_r2scan": 5.57, "share_of_exact_exchange": 0.18, "orbitals_of_the_edges_r2scan": {"valence": {"O 2p": 0.995}, "conduction": {"O 2p": 0.02, "Nb 4d": 0.98}}, "gap_eV": {"r²SCAN": 2.491, "HSE06": 3.401, "dielectric-dependent hybrid": 3.551, "that hybrid with spin–orbit coupling": 3.531}, "structure_before_relaxing_A": {"symbols": ["O", "O", "O", "O", "O", "O", "O", "O", "O", "O", "O", "O", "Nb", "Nb", "Nb", "Nb", "Na", "Na", "Na", "Na"], "cell": [[5.492, 0.0, 0.0], [0.0, 5.492, 0.0], [0.0, 0.0, 7.767]], "positions": [[1.2357, 1.5103, -0.194172], [3.9817, 1.2357, 0.194172], [1.5103, 4.2563, -0.194172], [4.2563, 3.9817, 0.194172], [0.274605, 0.0, 1.94175], [2.471395, 2.746, 1.94175], [1.2357, 1.5103, 4.077672], [3.9817, 1.2357, 3.689328], [1.5103, 4.2563, 4.077672], [4.2563, 3.9817, 3.689328], [-0.274605, 0.0, 5.82525], [3.020605, 2.746, 5.82525], [0.0, 0.0, 0.0], [2.746, 2.746, 0.0], [0.0, 0.0, 3.8835], [2.746, 2.746, 3.8835], [2.746, 0.0, 1.94175], [0.0, 2.746, 1.94175], [2.746, 0.0, 5.82525], [0.0, 2.746, 5.82525]]}, "structure_after_relaxing_A": {"symbols": ["O", "O", "O", "O", "O", "O", "O", "O", "O", "O", "O", "O", "Nb", "Nb", "Nb", "Nb", "Na", "Na", "Na", "Na"], "cell": [[5.492, 0.0, 0.0], [0.0, 5.492, 0.0], [0.0, 0.0, 7.778423]], "positions": [[1.157296, 1.586219, 7.504039], [3.903296, 1.159781, 0.274384], [1.588704, 4.332219, 7.504039], [4.334704, 3.905781, 0.274384], [0.378825, 0.0788, 1.944606], [2.367175, 2.8248, 1.944606], [1.157296, 1.586219, 4.163596], [3.903296, 1.159781, 3.614827], [1.588704, 4.332219, 4.163596], [4.334704, 3.905781, 3.614827], [5.113175, -0.0788, 5.833817], [3.124825, 2.6672, 5.833817], [0.0, 0.0, 0.0], [2.746, 2.746, 0.0], [0.0, 0.0, 3.889212], [2.746, 2.746, 3.889212], [2.76363, -0.13795, 1.944606], [-0.01763, 2.60805, 1.944606], [2.72837, 0.13795, 5.833817], [0.01763, 2.88395, 5.833817]]}}], "superlattice": {"thicknesses_A": {"La₀.₅Y₀.₅GaO₃": 21.0, "NaNbO₃": 25.3}, "atoms_held": [1, 3, 6, 8, 11, 14, 17, 20, 23, 26, 29, 31, 34, 36, 39, 42, 45, 48, 51, 53, 56, 59, 63, 66, 70, 73, 76, 79, 82, 85, 89, 92, 95, 98, 102, 105, 108, 111, 115, 118], "structure_before_relaxing_A": {"symbols": ["O", "O", "O", "O", "O", "O", "O", "O", "O", "O", "O", "O", "O", "O", "O", "O", "O", "O", "O", "O", "O", "O", "O", "O", "O", "O", "O", "O", "O", "O", "O", "O", "O", "Ga", "Ga", "Ga", "Ga", "Ga", "Ga", "Ga", "Ga", "Ga", "Ga", "Ga", "La", "La", "La", "Y", "Y", "Y", "La", "La", "Y", "Y", "Y", "O", "O", "O", "O", "O", "O", "O", "O", "O", "O", "O", "O", "O", "O", "O", "O", "O", "O", "O", "O", "O", "O", "O", "O", "O", "O", "O", "O", "O", "O", "O", "O", "O", "O", "O", "O", "O", "O", "O", "Nb", "Nb", "Nb", "Nb", "Nb", "Nb", "Nb", "Nb", "Nb", "Nb", "Nb", "Nb", "Nb", "Na", "Na", "Na", "Na", "Na", "Na", "Na", "Na", "Na", "Na", "Na", "Na", "Na"], "cell": [[5.492, 0.0, 0.0], [0.0, 5.492, 0.0], [0.0, 0.0, 46.306155]], "positions": [[1.11957, 1.629501, 45.922383], [1.11957, 1.629501, 7.262148], [1.11957, 1.629501, 14.908068], [3.922388, 1.178228, 7.974922], [3.922388, 1.178228, 15.620842], [1.569612, 4.313772, 45.977153], [1.569612, 4.313772, 7.316918], [1.569612, 4.313772, 14.962838], [4.37243, 3.862499, 8.029692], [4.37243, 3.862499, 15.675612], [0.418331, 0.204474, 1.91148], [0.418331, 0.204474, 9.5574], [0.418331, 0.204474, 17.20332], [2.196065, 2.794547, 1.91148], [2.196065, 2.794547, 9.5574], [2.196065, 2.794547, 17.20332], [1.11957, 1.629501, 4.206732], [1.11957, 1.629501, 11.852652], [1.11957, 1.629501, 19.498572], [3.922388, 1.178228, 3.493958], [3.922388, 1.178228, 11.139878], [3.922388, 1.178228, 18.785798], [1.569612, 4.313772, 4.151962], [1.569612, 4.313772, 11.797882], [1.569612, 4.313772, 19.443802], [4.37243, 3.862499, 3.439188], [4.37243, 3.862499, 11.085108], [4.37243, 3.862499, 18.731028], [5.073669, 5.287526, 5.73444], [5.073669, 5.287526, 13.38036], [3.295935, 2.697453, 5.73444], [3.295935, 2.697453, 13.38036], [3.295935, 2.697453, 21.02628], [0.0, -0.0, -0.0], [0.0, -0.0, 7.64592], [0.0, -0.0, 15.29184], [2.746, 2.746, 7.64592], [2.746, 2.746, 15.29184], [0.0, -0.0, 3.82296], [0.0, -0.0, 11.46888], [0.0, -0.0, 19.1148], [2.746, 2.746, 3.82296], [2.746, 2.746, 11.46888], [2.746, 2.746, 19.1148], [2.785232, 5.27576, 1.91148], [2.785232, 5.27576, 9.5574], [2.785232, 5.27576, 17.20332], [5.426546, 2.471545, 1.91148], [5.426546, 2.471545, 9.5574], [5.426546, 2.471545, 17.20332], [2.706768, 0.21624, 5.73444], [2.706768, 0.21624, 13.38036], [0.065454, 3.020455, 5.73444], [0.065454, 3.020455, 13.38036], [0.065454, 3.020455, 21.02628], [1.157296, 1.586219, 22.696502], [1.157296, 1.586219, 30.474925], [1.157296, 1.586219, 38.253348], [3.903296, 1.159781, 23.24527], [3.903296, 1.159781, 31.023693], [3.903296, 1.159781, 38.802116], [3.903296, 1.159781, 0.274384], [1.588704, 4.332219, 22.696502], [1.588704, 4.332219, 30.474925], [1.588704, 4.332219, 38.253348], [4.334704, 3.905781, 23.24527], [4.334704, 3.905781, 31.023693], [4.334704, 3.905781, 38.802116], [4.334704, 3.905781, 0.274384], [0.378825, 0.0788, 24.915492], [0.378825, 0.0788, 32.693915], [0.378825, 0.0788, 40.472338], [2.367175, 2.8248, 24.915492], [2.367175, 2.8248, 32.693915], [2.367175, 2.8248, 40.472338], [1.157296, 1.586219, 27.134482], [1.157296, 1.586219, 34.912905], [1.157296, 1.586219, 42.691328], [3.903296, 1.159781, 26.585713], [3.903296, 1.159781, 34.364136], [3.903296, 1.159781, 42.142559], [1.588704, 4.332219, 27.134482], [1.588704, 4.332219, 34.912905], [1.588704, 4.332219, 42.691328], [4.334704, 3.905781, 26.585713], [4.334704, 3.905781, 34.364136], [4.334704, 3.905781, 42.142559], [5.113175, 5.4132, 21.02628], [5.113175, 5.4132, 28.804703], [5.113175, 5.4132, 36.583126], [5.113175, 5.4132, 44.361549], [3.124825, 2.6672, 28.804703], [3.124825, 2.6672, 36.583126], [3.124825, 2.6672, 44.361549], [-0.0, -0.0, 22.970886], [-0.0, -0.0, 30.749309], [-0.0, -0.0, 38.527732], [2.746, 2.746, 22.970886], [2.746, 2.746, 30.749309], [2.746, 2.746, 38.527732], [2.746, 2.746, -0.0], [-0.0, -0.0, 26.860098], [-0.0, -0.0, 34.638521], [-0.0, -0.0, 42.416944], [2.746, 2.746, 26.860098], [2.746, 2.746, 34.638521], [2.746, 2.746, 42.416944], [2.76363, 5.35405, 24.915492], [2.76363, 5.35405, 32.693915], [2.76363, 5.35405, 40.472338], [5.47437, 2.60805, 24.915492], [5.47437, 2.60805, 32.693915], [5.47437, 2.60805, 40.472338], [2.72837, 0.13795, 21.02628], [2.72837, 0.13795, 28.804703], [2.72837, 0.13795, 36.583126], [2.72837, 0.13795, 44.361549], [0.01763, 2.88395, 28.804703], [0.01763, 2.88395, 36.583126], [0.01763, 2.88395, 44.361549]]}, "structure_after_relaxing_A": {"symbols": ["O", "O", "O", "O", "O", "O", "O", "O", "O", "O", "O", "O", "O", "O", "O", "O", "O", "O", "O", "O", "O", "O", "O", "O", "O", "O", "O", "O", "O", "O", "O", "O", "O", "Ga", "Ga", "Ga", "Ga", "Ga", "Ga", "Ga", "Ga", "Ga", "Ga", "Ga", "La", "La", "La", "Y", "Y", "Y", "La", "La", "Y", "Y", "Y", "O", "O", "O", "O", "O", "O", "O", "O", "O", "O", "O", "O", "O", "O", "O", "O", "O", "O", "O", "O", "O", "O", "O", "O", "O", "O", "O", "O", "O", "O", "O", "O", "O", "O", "O", "O", "O", "O", "O", "Nb", "Nb", "Nb", "Nb", "Nb", "Nb", "Nb", "Nb", "Nb", "Nb", "Nb", "Nb", "Nb", "Na", "Na", "Na", "Na", "Na", "Na", "Na", "Na", "Na", "Na", "Na", "Na", "Na"], "cell": [[5.492, 0.0, 0.0], [0.0, 5.492, 0.0], [0.0, 0.0, 46.306155]], "positions": [[1.18753, 1.586821, 46.0691], [1.11957, 1.629501, 7.262148], [1.108171, 1.634576, 14.912822], [3.922388, 1.178228, 7.974922], [3.910819, 1.166104, 15.630036], [1.650635, 4.362613, 46.047393], [1.569612, 4.313772, 7.316918], [1.566627, 4.310737, 14.953676], [4.37243, 3.862499, 8.029692], [4.366529, 3.862169, 15.687824], [0.412043, 0.186119, 1.91917], [0.418331, 0.204474, 9.5574], [0.428507, 0.182983, 17.20076], [2.21886, 2.802936, 1.930407], [2.196065, 2.794547, 9.5574], [2.204862, 2.803024, 17.207774], [1.11858, 1.640534, 4.199765], [1.11957, 1.629501, 11.852652], [1.100578, 1.637803, 19.443047], [3.931471, 1.200601, 3.502906], [3.922388, 1.178228, 11.139878], [3.977606, 1.226669, 18.757628], [1.572533, 4.322611, 4.157731], [1.569612, 4.313772, 11.797882], [1.542357, 4.283215, 19.491141], [4.365658, 3.87363, 3.456996], [4.37243, 3.862499, 11.085108], [4.39282, 3.848727, 18.80344], [5.074653, 5.292445, 5.735847], [5.073669, 5.287526, 13.38036], [3.295315, 2.701137, 5.742243], [3.295935, 2.697453, 13.38036], [3.262608, 2.624138, 21.077353], [-0.00095, -0.035548, -0.049223], [0.0, 0.0, 7.64592], [-0.001295, -0.007878, 15.298177], [2.746, 2.746, 7.64592], [2.744202, 2.749123, 15.300856], [-0.000422, -0.003095, 3.826053], [0.0, 0.0, 11.46888], [0.026961, 0.027917, 19.121849], [2.748913, 2.765983, 3.846373], [2.746, 2.746, 11.46888], [2.727119, 2.710265, 19.118026], [2.777847, 5.324465, 1.917376], [2.785232, 5.27576, 9.5574], [2.794073, 5.27815, 17.268533], [5.424314, 2.46551, 1.955759], [5.426546, 2.471545, 9.5574], [5.427084, 2.459122, 17.190029], [2.708123, 0.220356, 5.743421], [2.706768, 0.21624, 13.38036], [0.064441, 3.023513, 5.748435], [0.065454, 3.020455, 13.38036], [0.054713, 3.053821, 20.788816], [1.031366, 1.651826, 22.560847], [1.157296, 1.586219, 30.474925], [1.163881, 1.591805, 38.248052], [3.80411, 1.079345, 23.294907], [3.903296, 1.159781, 31.023693], [3.899933, 1.153035, 38.801495], [3.998965, 1.267096, 0.387205], [1.545941, 4.279663, 22.598201], [1.588704, 4.332219, 30.474925], [1.620823, 4.352419, 38.255601], [4.375949, 3.828305, 23.239317], [4.334704, 3.905781, 31.023693], [4.354324, 3.871282, 38.801647], [4.335749, 3.909289, 0.436085], [0.398489, 0.104587, 24.88544], [0.378825, 0.0788, 32.693915], [0.360741, 0.067866, 40.472987], [2.355232, 2.850654, 24.899112], [2.367175, 2.8248, 32.693915], [2.347101, 2.792736, 40.463716], [1.12854, 1.644341, 27.110596], [1.157296, 1.586219, 34.912905], [1.15183, 1.546925, 42.715039], [3.900716, 1.192015, 26.569755], [3.903296, 1.159781, 34.364136], [3.86807, 1.1107, 42.136559], [1.618405, 4.392472, 27.111759], [1.588704, 4.332219, 34.912905], [1.581647, 4.28726, 42.695093], [4.340428, 3.940303, 26.561405], [4.334704, 3.905781, 34.364136], [4.336801, 3.854999, 42.132548], [5.037099, 5.329459, 21.075205], [5.127367, 5.433355, 28.789465], [5.113175, 5.4132, 36.583126], [5.087296, 5.37285, 44.371036], [3.11263, 2.69109, 28.792836], [3.124825, 2.6672, 36.583126], [3.170365, 2.62255, 44.338814], [-0.082277, 0.127044, 22.945892], [0.0, 0.0, 30.749309], [-0.114827, -0.0254, 38.598517], [2.772076, 2.846469, 22.93561], [2.746, 2.746, 30.749309], [2.635326, 2.765803, 38.470113], [2.701324, 2.739308, -0.141132], [0.026307, -0.094532, 26.842062], [0.0, 0.0, 34.638521], [-0.058515, 0.081441, 42.514349], [2.718648, 2.649351, 26.840522], [2.746, 2.746, 34.638521], [2.745379, 2.832038, 42.340959], [2.745091, 5.325087, 24.98804], [2.76363, 5.35405, 32.693915], [2.679837, 5.429157, 40.454033], [5.482314, 2.607128, 24.958185], [5.47437, 2.60805, 32.693915], [5.445663, 2.595758, 40.462756], [2.688762, 0.23083, 20.88327], [2.75436, 0.090618, 28.830564], [2.72837, 0.13795, 36.583126], [2.684206, 0.165969, 44.305488], [-0.007425, 2.838161, 28.82951], [0.01763, 2.88395, 36.583126], [0.023514, 2.918963, 44.363486]]}}, "run_times": ["r²SCAN relaxation of a strained layer in the DFT code, 4 runs (20 atoms): 21 to 47 s each on 16 vCPUs (AMD EPYC, Intel Xeon).", "r²SCAN bands and permittivity of a strained layer in the DFT code, 2 runs (20 atoms): 62 to 96 s each on 16 vCPUs (AMD EPYC).", "r²SCAN, HSE06, dielectric-dependent hybrid and spin–orbit levels of a strained layer in the DFT code, 2 runs (20 atoms): 107 to 137 s each on 16 vCPUs (AMD EPYC).", "r²SCAN relaxation of the superlattice (120 atoms): 273 s on 16 vCPUs (AMD EPYC)."]}